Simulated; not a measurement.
{"step": "Si3H8* → SiH3SiH2* + SiH3*", "covered_by": "(CH3)3CN*, 4 in the cell, or 2.4 a nm²", "face": "tetragonal MoSi₂(112)", "about": "Part of a network of reactions for the thermal atomic layer deposition of MoSi2 on itself. The slab was cut from the crystal at rev-vdW-DF2's lattice (a = 3.215, c = 7.867 Å), and is 8.3 Å thick, with its lowest 57% of atoms held and Si outermost. In rev-vdW-DF2 it had the lowest surface energy of 19 endings of 9 low-index faces that aren't polar, each in its smallest cell, at chemical potentials midway between those of the film's equilibria with its two neighbouring solids. In rev-vdW-DF2's tests of this slab with Cl, CO and an adatom, a finer k-mesh than the energies' moved an energy of adsorption by up to 0.02 eV (1.8%), a wider cell (where the site was the same) by 0.03 eV (2.3%), and more held layers by 0.09 eV (7.4%), where the percentages are of those energies' mean size. Its outer atoms shift off their symmetric places, in patterns that lie within 0.02 eV a cell of one another. The film is taken to be this form of the crystal, though it may grow in another, or be amorphous.", "method": "Plane-wave PAW DFT in our DFT code. rev-vdW-DF2 made the structures and vibrations, from starts that learned potentials proposed, and r²SCAN+rVV10, optB88-vdW and RPBE are single points on those structures. optB88-vdW is close kin to rev-vdW-DF2, so their agreement shows little. RPBE has no dispersion, so it binds large fragments too weakly, to the slab and to each other. A star marks what is adsorbed. Energies are electronic, with no zero-point energy unless they say so. PET-MAD ran with D3 dispersion. The slab is Mo32Si80, with its lowest 64 atoms held, in a cell of 1.65 nm² by 27.5 Å, with a dipole correction. Its k-mesh is 2×2 shifted for structures and 2×2 shifted for energies, which are extrapolated from a Gaussian smearing of 0.2 eV. Each energy had a search for lower electronic states. rev-vdW-DF2's also tested for a magnet, and the other methods have spin only where it found one. In a bond or a structure the slab's atoms are marked (s) and the layer's (l), and z is from the slab's highest atom under the layer alone. Atoms count as bonded within 1.22 times the sum of their covalent radii plus 0.1 Å, and hollows of different stacking aren't told apart. Wavenumbers are with the slab held still, so by the reduced mass the stretch of a bond to one of its atoms is too low, by up to about half where that atom is much the lighter. The layer is held still too, so the stretch of a heavy atom's bond to one of its light atoms can be several times too low. The layer's copies are spectators, and whatever the equation names is added to them. Every structure has that same count, which stay whole on the slab but are arranged anew, and its energy is taken against the layer alone, as its own search arranged it, which needn't be the lowest way. What is added can squeeze the spectators into the rest of a small cell, which can cost more than on a wide face at this coverage. Only a metal atom that is added, bare or in a complex, may bond to spectators, and not if one of its ligands is their like. Any other bond to one counts as another species, and so as another step. Whether such a layer would form, or last at a process's temperature, isn't tested here. Each reactant and product is at its lowest found, in a cell of its own with the whole layer. But Si3H8* was sought by landing the free molecule, so a lower form may lie behind a barrier. A path may pass through such a form, and the values still count from the given one.", "the_layer_alone_in_rev-vdW-DF2": {"copies_by_their_bonds": {"N to 1 Mo and 2 Si": 4}}, "search": "The learned potential PET-MAD began 18 scans and 40 guesses with the bonds half made, tried tops in 112 further arrangements of the spectators, and refined the lowest. DFT tried 2 of its lowest paths, and a lower one may exist. Moves between sites, of the spectators too, are taken to be faster than the step.", "known_errors": ["Against 15 barriers of small molecules on Ru, Rh, Ir and NiAl, derived from measurements (three are those of functionals that match molecular beams, one of them RPBE), the mean absolute error was 0.41 eV (46% of the mean size) in rev-vdW-DF2, 0.50 (55%) in r²SCAN+rVV10, 0.35 (39%) in optB88-vdW and 0.16 (18%) in RPBE. On average rev-vdW-DF2 put the 7 from the gas 0.56 eV (77%) too low, the 5 splittings on the surface 0.29 eV (31%) too low and the 3 recombinations 0.28 eV (22%) too high. In rev-vdW-DF2, 29 differences between them of over 0.2 eV (0.87 on average) were 58% off, and 86% had the right sign. So rev-vdW-DF2 missed our pass mark (0.2 eV and 25%, with differences under 50% off and 85% right in sign). RPBE met it. Trends between faces are barely tested. No measured case had a halogen, a precursor or a large ligand, or was on Mo or a silicide.", "That check is of clean faces. Among spectators only two values were checked, water's binding among O on Ru and CO's barrier to burning among O on Rh (with 0.44 of a layer, against the measured 0.5), and the mean absolute error was 0.18 eV (20% of the mean size) in rev-vdW-DF2, 0.33 (37%) in r²SCAN+rVV10, 0.18 (21%) in optB88-vdW and 0.27 (30%) in RPBE. These are too few for a pass.", "A lower arrangement may exist. A fragment that is no step's reactant has seldom had such a start.", "Of 161 random states and tops on covered faces, a search twice as long from another seed found one lower by over 0.1 eV for 29 (18%), by 1.12 eV at most, and only a higher one for 25. It found one for 1 of the 2 that had none.", "In 14 random cases with no spin in the narrower cells, VASP's r²SCAN+rVV10 gave the saddles' heights over their two ends within 0.008 eV of this program's on average (1.0% of their mean size), and 0.04 eV at worst."], "outcome": "On the lowest proposed path DFT couldn't converge this step's saddle, so the barrier is only an estimate, which may be too high or too low. The top is no stationary point: DFT relaxed it with its reacting coordinates held where PET-MAD's path was highest, and with springs on any other bond within the adsorbate that was about to part. Its distances from the slab were held too, as a first relaxation slid away from that point or was otherwise unsound. ", "top_above_the_reactants_eV": {"clean": {"rev-vdW-DF2": 0.53, "r²SCAN+rVV10": 0.5, "optB88-vdW": 0.63, "RPBE": 0.76}}, "top_above_the_free_molecule_eV": {"clean": {"rev-vdW-DF2": -0.02, "r²SCAN+rVV10": -0.03, "optB88-vdW": -0.01, "RPBE": 1.03}}, "top_above_the_products_eV": {"clean": {"rev-vdW-DF2": 1.84, "r²SCAN+rVV10": 1.97, "optB88-vdW": 1.93, "RPBE": 2.11}}, "reaction_energy_eV": {"covered": {"rev-vdW-DF2": -0.62, "r²SCAN+rVV10": -0.79, "optB88-vdW": -0.61, "RPBE": 0.43, "range": "1.22 eV, 199% of their mean size (0.18 eV without RPBE)", "signs": "differ, but only by RPBE's"}, "clean": {"rev-vdW-DF2": -1.31, "r²SCAN+rVV10": -1.47, "optB88-vdW": -1.29, "RPBE": -1.36}}, "in_rev-vdW-DF2": {"apart": {"Si3H8*": "it lies clear of the slab", "SiH3SiH2*": "Si to 1 Si", "SiH3*": "Si to 1 Si"}, "at_the_top": {"bonds_to_the_slab_Å": {"Si5–Si(s)": [2.87], "Si8–Si(s)": [2.5], "H10–Si(s)": [1.74]}, "own_bonds_Å": {"Si1–H2": 1.5, "Si1–H3": 1.5, "Si1–H4": 1.5, "Si1–Si5": 2.34, "Si5–H6": 1.5, "Si5–H7": 1.5, "Si5–Si8": 2.56, "Si8–H9": 1.5, "Si8–H10": 1.78, "Si8–H11": 1.5}, "bader_charge_e": -0.48, "bader_charges_e": {"Si1": 1.82, "Si5": 1.22, "Si8": 1.49}, "work_function_eV": {"the_layer_alone": 3.35, "with_it": 3.68}, "wavenumbers_cm-1": "126i 50 51 77 104 128 141 170 205 352 376 392 420 442 464 555 573 611 650 800 844 866 880 910 917 1070 2086 2095 2100 2118 2128 2134 2152", "to_the_nearest_spectators_Å": ["Si8–H(l) 2.82", "Si5–H(l) 2.82", "Si8–H(l) 3.01"]}}, "notes": ["Some of the clean face's values are from a cell of another width.", "In RPBE the reactant lies above the free molecule at this structure, so barriers and rates from that state mean little there."], "run_times": ["a search for a fragment's layers with the learned potential PET-MAD (224 atoms): 6,146 s on 16 vCPUs (AMD EPYC).", "anneals by molecular dynamics, and relaxations with a learned potential, and not DFT (168 atoms): 145 s on one shared H100.", "relaxations with a learned potential, and not DFT (168 atoms): 2 s on one shared H100.", "rev-vdW-DF2 relaxation of a slab in our DFT code, 3 runs (168 atoms): 158 to 518 s each on 16 vCPUs (AMD EPYC, Intel Xeon).", "rev-vdW-DF2 single point on a slab in our DFT code, with a search for lower electronic states, 3 runs (168 to 179 atoms): 53 to 275 s each on 16 vCPUs (AMD EPYC).", "a search for a fragment's poses with the learned potential PET-MAD (123 atoms): 617 s on 16 vCPUs (AMD EPYC).", "a search for a step's saddles with the learned potential PET-MAD, 2 runs (123 to 179 atoms): 2,059 to 6,872 s each on 16 vCPUs (Intel Xeon).", "a search for a fragment's poses among spectators with the learned potential PET-MAD (179 atoms): 843 s on 16 vCPUs (Intel Xeon).", "rev-vdW-DF2 search for a saddle and its ends in our DFT code, with the learned potential PET-MAD choosing the steps, 2 runs (179 atoms): 1,970 to 7,869 s each on 16 vCPUs (AMD EPYC, Intel Xeon).", "r²SCAN+rVV10 single point on a slab in our DFT code, with a search for lower electronic states, 2 runs (168 to 179 atoms): 156 to 192 s each on 16 vCPUs (AMD EPYC, Intel Xeon).", "optB88-vdW single point on a slab in our DFT code, with a search for lower electronic states, 2 runs (168 to 179 atoms): 53 to 55 s each on 16 vCPUs (AMD EPYC).", "RPBE single point on a slab in our DFT code, with a search for lower electronic states, 2 runs (168 to 179 atoms): 41 to 46 s each on 16 vCPUs (AMD EPYC, Intel Xeon).", "rev-vdW-DF2 relaxation of a held top in our DFT code, with the learned potential PET-MAD choosing the steps (179 atoms): 339 s on 16 vCPUs (Intel Xeon).", "rev-vdW-DF2 force constants of an adsorbate by finite differences in our DFT code, 2 runs (179 atoms): 550 to 705 s each on 16 vCPUs (AMD EPYC)."]}